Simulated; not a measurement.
{"formula": "CaCu5In", "space_group": "I-4m2", "property": "electric field gradients and quadrupole couplings", "method": {"name": "r²SCAN", "program": "dft", "known_error": "In our tests on 74 crystals, 83 quadrupole couplings of various elements lay typically 10% from the measured ones, and within 25% four times in five, though small ones can be far off."}, "notes": ["The gradients are for atoms at rest. Vzz is the tensor's principal value of largest size. A coupling is the size of eQVzz/h, for the isotope's tabulated quadrupole moment Q (Stone, IAEA, INDC(NDS)-0833, 2021). A site's number counts its element's sites in the structure's order.", "Spin–orbit coupling is left out, which can move the gradients at and beside In. In our tests it moved some heavy elements' by next to nothing, and Bi's in Bi₂Se₃ by over half."], "caution": "Some of these results are doubtful; see the notes after them.", "values": {"sites": {"Ca": {"Vzz_1e21_V_per_m2": -1.31, "asymmetry": 0.0, "isotope": "43Ca", "quadrupole_coupling_size_MHz": 1.3, "highest_NQR_line_MHz": 0.278}, "Cu1": {"Vzz_1e21_V_per_m2": 0.68, "asymmetry": 0.0, "Vzz_axis": "along c (towards a neighbouring In)", "isotope": "63Cu", "quadrupole_coupling_size_MHz": 3.6, "highest_NQR_line_MHz": 1.8}, "Cu2": {"Vzz_1e21_V_per_m2": -2.45, "asymmetry": 0.46, "Vzz_axis": "at 46° to its shortest bond (to Cu)", "isotope": "63Cu", "quadrupole_coupling_size_MHz": 13.0, "highest_NQR_line_MHz": 6.74}, "In": {"Vzz_1e21_V_per_m2": -3.14, "asymmetry": 0.0, "isotope": "115In", "quadrupole_coupling_size_MHz": 58.6, "highest_NQR_line_MHz": 9.77}}}, "structure": {"cell": {"a": 6.531, "c": 5.107}, "sites": [["Ca", "2a", 0, 0, 0], ["Cu", "2c", 0, 0.5, 0.25], ["Cu", "8g", 0.3135, 0.3135, 0], ["In", "2d", 0, 0.5, 0.75]], "relaxed_in": "r²SCAN", "starting_structure": "a guess, made by putting other elements into a structure that a learned potential had relaxed, and scaling its cell"}, "ground_state": {"method": "r²SCAN", "program": "dft", "energy_above_hull_meV_per_atom": 99, "magnetic_order": "none"}, "notes_on_the_results": {"notes": ["By Löwdin's projections, Cu1's d orbitals hold 9.78 electrons, and dxy + dx²−y² − (dxz + dyz)/2 − dz² is +0.03, with z along the axis of Vzz; Cu2's d orbitals hold 9.79 electrons, and dxy + dx²−y² − (dxz + dyz)/2 − dz² is +0.02, with z along the axis of Vzz. These counts move charge from anions to cations, so they compare only between sites with like neighbours, and to about 0.03 electron. A positive imbalance makes Vzz more positive, but uneven p orbitals, which aren't counted, often outweigh it.", "At Ca and In, a coarser mesh of k-points may change the gradient by up to a quarter, or by 0.04 × 10²¹ V/m² where it is small."]}, "run_times": {"this_property": ["r²SCAN single point with electric field gradients (7 atoms, 16×16×16 k-mesh): 34 s on 16 vCPUs (Intel Xeon).", "r²SCAN single point with electric field gradients (7 atoms, 13×13×13 k-mesh): 74 s on 4 vCPUs (Intel Xeon).", "r²SCAN single point (7 atoms, 864 k-points): 51 s on 4 vCPUs (Intel Xeon).", "Together these used 17 vCPU-minutes."]}}